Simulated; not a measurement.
{"material": "amorphous C₅₈Si₃₂B₁₀ at 2.629 g/cm³", "nominal_atomic_percent": {"B": 10.0, "C": 58.0, "Si": 32.0}, "how_its_cells_were_made": "Learned potentials (NEPs) cooled 6 melts of about 100 atoms (starting temperature 3800 to 4200 K) at 8.4 to 140 K/ps, at the stated density. Of several coolings of each, the amorphous one of lowest energy was annealed by the learned potential PET-MAD. The amorphous ones were 3 from NEP89 and 2 from the NEP fitted to PBEsol. VASP, in r²SCAN+rVV10 without spin, then relaxed each glass's atoms at 0 K. Springs hindered gas molecules from forming while it was hot. The density is an input. So fast a quench leaves far more dangling bonds than a real film has, and the composition may really crystallise or unmix.", "remarks": ["Some of these results are doubtful; see the notes after them."], "cells": 5, "density": {"method": "It's an input.", "g_per_cm3": 2.63}, "pressure": {"method": "The static pressure at that density, in r²SCAN+rVV10 by our DFT code.", "known_error": "It was within 1.5 GPa of VASP's in 19 films. It depends on the quench, and isn't a prediction of a deposited film's stress.", "gpa": -5.7}, "thermal_conductivity": {"method": "Calculated by the harmonic theory of Allen and Feldman, in r²SCAN+rVV10 without spin, by our plane-wave PAW DFT code. That relaxed each cell's atoms again at its volume, to 0.003 eV/Å, and found its force constants by perturbation theory, at 500 eV and the k-point (¼, ¼, ¼). They were interpolated to 4×4×4 wavevectors, with the long-ranged forces of the Born charges. Those forces are left out in cells 1, 2, 3 and 5, where the filled and empty levels at that k-point, which may be a defect's, lie within 0.5 eV, and the levels there are smeared by 0.05 eV. A mode's diffusivity sums its couplings to the others by the heat flux, and we gave that sum's delta function a Gaussian's standard deviation of 1.9 to 2 meV, which is four spacings of the lower half of the modes. The modes have Bose–Einstein statistics, and the structure is frozen at every temperature. Anharmonicity, the long free paths of sound waves, any electrons' heat and a film's interfaces are left out.", "known_error": "It failed its check, and can read far too low. For 17 films of silicon nitride, silicon and carbon at room temperature, it gave a median 0.7 of the measured value, and 0.4 to 1.0 for eight in ten. It told them apart no better than one constant does. Hydrogenated silicon came out at a third of the measured value, and a bulk diamond-like carbon at under a tenth. Three carbon films read 0.8 to 1.5 at room temperature, and 0.4 to 0.9 at 100 K.", "numerical_tests": "In tests on ten networks' cells, more k-points moved the value at 300 K by 1% or less, and the Born charges' forces by up to 3%. Twice the atoms raised silicon's by 11%. VASP's force constants, with our own sum, agreed within about 1% in one cell.", "cautions": ["Some of these results are doubtful; see the notes after them."], "at_300_k_w_per_m_k": 1.29, "its_standard_error_over_the_cells": 0.04, "by_cell_at_300_k_w_per_m_k": {"1": 1.18, "2": 1.19, "3": 1.33, "4": 1.41, "5": 1.31}, "thermal_diffusivity_at_300_k_mm2_per_s": 0.617, "by_temperature_w_per_m_k": {"100 K": 0.501, "150 K": 0.804, "200 K": 1.02, "250 K": 1.18, "300 K": 1.29, "400 K": 1.42, "500 K": 1.49, "600 K": 1.54}, "notes_on_the_results": {"cautions": ["In cells 3, 4 and 5, halving or doubling the Gaussian changes the value at 300 K by 12 to 15%.", "In every cell, halving or doubling the Gaussian changes the value at 100 K by 19 to 31%."]}}, "minimum_thermal_conductivity": {"method": "Cahill and Pohl's formula, for comparison, with the speeds of sound from Voigt's averages of VASP's r²SCAN+rVV10 elastic constants. For those a learned potential proposed how the ions follow a strain.", "known_error": "For 17 films, the value at 300 K was a median 0.75 of the measured one, and 0.55 to 1.5 for eight in ten. It told them apart no better than one constant does.", "longitudinal_and_transverse_speeds_km_per_s": [10.6, 6.46], "at_300_k_w_per_m_k": 1.6, "at_high_temperature_w_per_m_k": 2.7}, "thermodynamics": {"method": "Our harmonic sums over the same r²SCAN+rVV10 modes of our DFT code, at constant volume.", "known_error": "They weren't checked against measurements. They leave out anharmonicity, expansion, the glass transition and the configurational entropy.", "heat_capacity_j_per_g_k": {"100 K": 0.162, "150 K": 0.337, "200 K": 0.509, "250 K": 0.663, "300 K": 0.792, "400 K": 0.985, "500 K": 1.11, "600 K": 1.2}, "vibrational_entropy_at_300_k_j_per_k_and_mole_of_atoms": 9.33, "zero_point_energy_mev_per_atom": 115.0}, "vibrations": {"method": "Our sums over the same harmonic r²SCAN+rVV10 modes and Allen–Feldman diffusivities of our DFT code, with the cells pooled. A participation ratio is 1 where all atoms share a mode's energy equally.", "known_error": "They weren't checked against measurements. In four cells of various glasses, VASP's wavenumbers agreed within about 5 cm⁻¹ (root mean square). So small a cell describes the lowest band poorly, and overstates a localised mode's participation ratio.", "columns": ["per cent of the modes", "their mean diffusivity in mm²/s", "per cent of the conductivity at 300 K", "their mean participation ratio at Γ", "per cent of the infrared intensity at Γ, by the Born charges of cell 4"], "by_wavenumber_per_cm": {"0 to 100": [0.6, 4.127, 7.2, 0.03, 0.5], "100 to 200": [4.6, 1.612, 21.4, 0.38, 0.2], "200 to 300": [11.1, 0.872, 25.6, 0.39, 1.0], "300 to 400": [13.0, 0.7, 21.8, 0.4, 2.4], "400 to 500": [11.8, 0.506, 12.4, 0.42, 3.8], "500 to 600": [11.1, 0.302, 5.9, 0.39, 10.3], "600 to 700": [11.0, 0.191, 3.0, 0.31, 16.0], "700 to 800": [11.0, 0.13, 1.6, 0.23, 20.6], "800 to 900": [8.1, 0.098, 0.7, 0.16, 12.1], "900 to 1000": [5.7, 0.066, 0.3, 0.12, 11.7], "1000 to 1100": [4.3, 0.047, 0.1, 0.1, 8.4], "1100 to 1200": [2.7, 0.022, 0.0, 0.07, 4.7], "1200 to 1300": [2.0, 0.014, 0.0, 0.06, 3.4], "1300 to 1400": [1.3, 0.004, 0.0, 0.04, 1.2], "1400 to 1500": [1.1, 0.008, 0.0, 0.04, 2.7], "1500 to 1600": [0.3, 0.002, 0.0, 0.03, 0.9], "1600 to 1700": [0.1, 0.0, 0.0, 0.02, 0.0], "1700 to 1800": [0.2, 0.001, 0.0, 0.02, 0.0], "1800 to 1900": [0.1, 0.0, 0.0, 0.02, 0.0]}}, "notes_on_the_results": {"remarks": ["1 of the 6 melts ended with crystallites or stacked layers, and is left out."]}, "run_times": ["r²SCAN+rVV10 relaxation, perturbation theory and Allen–Feldman sums in our DFT code, 4 runs (100 atoms): 396 to 431 s each on 16 vCPUs (AMD EPYC).", "r²SCAN+rVV10 relaxation, perturbation theory with a field and Allen–Feldman sums in our DFT code (100 atoms): 482 s on 16 vCPUs (AMD EPYC)."]}